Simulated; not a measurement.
{"formula": "V4Cr3Al", "space_group": "P4/mmm", "property": "Bader charges", "method": {"name": "r²SCAN, with Bader's analysis of the density", "program": "our DFT code", "known_error": "In our tests on over 100 crystals, our DFT code's and VASP's mean charges of an element differed by 0.01 e in the median, and by about 0.3 e at most, in perchlorates, where our DFT code's match a calculation with all the electrons."}, "notes": ["Sites are numbered by element in the order of the structure's list, and are given only where an element's atoms differ by 0.05 e or more.", "A Bader charge is not an oxidation state: in a salt it's usually smaller, and in an alloy it also counts how the atoms share the space.", "Our own script averages the atoms' charges, and gives any maximum of the density on a bond between two like atoms of a non-metal or metalloid to those atoms.", "Electrons between the atoms, as in an electride, count as an atom's unless the density has a maximum there.", "The remaining notes are on the crystal's structure and ground state.", "r²SCAN puts the magnetic metals Cr, Fe and Co too low in energy beside many of their compounds, so one that has been made can seem unstable, most of all where that element is among its competing phases.", "r²SCAN can give a metal moments that are too large, or that the real one lacks, and can choose the wrong order."], "structure": {"cell": {"a": 4.195, "c": 5.926}, "sites": [["V", "4i", 0, 0.5, 0.2369], ["Cr", "1a", 0, 0, 0], ["Cr", "1b", 0, 0, 0.5], ["Cr", "1c", 0.5, 0.5, 0], ["Al", "1d", 0.5, 0.5, 0.5]], "relaxed_in": "r²SCAN", "starting_structure": "a calculated one from the Alexandria database"}, "values": {"mean_charges_e": {"V": 0.42, "Cr": -0.48, "Al": -0.21}, "charges_of_unlike_sites_e": {"Cr1": -0.39, "Cr2": -0.46, "Cr3": -0.6}, "mean_basin_volumes_Å3": {"V": 11.9, "Cr": 14.2, "Al": 14.1}}, "ground_state": {"method": "r²SCAN", "program": "our DFT code", "energy_above_hull_meV_per_atom": 96, "magnetic_order": "ferrimagnetic"}, "run_times": {"this_property": ["Our DFT code, r²SCAN single point with Bader charges (8 atoms, 864 k-points, spin-polarised): 1.7 min on 4 vCPUs (AMD EPYC)."]}}